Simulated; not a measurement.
{"formula": "CsCd(NO2)3", "space_group": "R3", "property": "Bader charges", "method": {"name": "r²SCAN, with Bader's analysis of the density", "program": "our DFT code", "known_error": "In our tests on over 100 crystals, our DFT code's and VASP's mean charges of an element differed by 0.01 e in the median, and by about 0.3 e at most, in perchlorates, where our DFT code's match a calculation with all the electrons."}, "notes": ["A Bader charge is not an oxidation state: in a salt it's usually smaller, and in an alloy it also counts how the atoms share the space.", "Our own script averages the atoms' charges, and gives any maximum of the density on a bond between two like atoms of a non-metal or metalloid to those atoms.", "The remaining notes are on the crystal's structure and ground state.", "The gap in r²SCAN is typically 20 to 30% too narrow, by our tests."], "caution": "The crystal's structure or ground state is in some doubt; see the notes after the results.", "values": {"mean_charges_e": {"Cs": 0.93, "Cd": 1.31, "N": 0.48, "O": -0.62}, "mean_basin_volumes_Å3": {"Cs": 32.7, "Cd": 15.1, "N": 9.3, "O": 14.4}}, "structure": {"cell": {"a": 7.731, "c": 9.396}, "sites": [["Cs", "3a", 0, 0, 0], ["Cd", "3a", 0, 0, 0.4632], ["N", "9b", 0.1776, 0.3869, 0.3056], ["O", "9b", 0.0098, 0.2348, 0.2854], ["O", "9b", 0.1042, 0.7253, 0.4077]], "relaxed_in": "r²SCAN", "starting_structure": "a measured one from the Crystallography Open Database"}, "ground_state": {"method": "r²SCAN", "program": "our DFT code", "energy_above_hull_meV_per_atom": 101, "magnetic_order": "none"}, "notes_on_the_results": {"notes": ["The remaining notes are on the crystal's structure and ground state.", "Learned potentials relaxed some other structures of this formula and put them higher, and DFT didn't calculate them, so one may still be lower."]}, "run_times": {"this_property": ["Our DFT code, r²SCAN single point with Bader charges (11 atoms, 250 k-points): 19 s on 4 vCPUs (AMD EPYC)."]}}